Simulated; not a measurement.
{"material": "amorphous Hf₅₀La₅₀ oxide", "family": "amorphous high-κ oxides", "design": {"base": "La", "second": "Hf", "second_percent": 50, "third": null, "third_percent": 0, "fourth": null, "fourth_percent": 0, "nitrogen": 0}, "nominal_atomic_percent": {"Hf": 18.18, "La": 18.18, "O": 63.64}, "method": "The learned potential PET-MAD-S 1.6 cooled 6 melts of about 99 atoms (starting temperature 4400 to 4500 K) at 97 to 290 K/ps, with its pressure corrected to DFT's, to 45% of their starting temperature, and then to 300 K in a few ps. r²SCAN+rVV10 then relaxed each glass's atoms and volume at 0 K. Springs kept the hot anions from pairing. So fast a quench leaves more disorder than a real glass has, and the composition may really crystallise or unmix. VASP then calculated the cells in r²SCAN+rVV10 at one k-point, without spin. A cell counts as relaxed if no force is over 0.15 eV/Å. A learned potential proposes how the ions follow a strain or a field, and directions in which it slides are pinned. That can leave one cell's modulus a fifth too high. The moduli are Voigt's averages, an upper bound. Neighbours are counted within 1.32 times the cation's usual distance to its three nearest anions, and their means are over the cations. The mean bond length averages each kind of bond's median. The formation energy is from the elements' crystals and molecules, whose runs had their own cutoff and k-meshes, with no correction. The electrons' responses are plain r²SCAN's. The spectrum is of independent electrons on a finer mesh, with the empty bands raised by HSE06's shift. Tauc's line is fitted where α is 30,000 to 200,000 per cm, and no gap is given where it ends well below the cells' lowest transitions. The index is at 633 nm, from ε∞ in a finite field, with that spectrum's dispersion.", "check_against_measurements": {"summary": "Against measurements on dense films and bulk glasses of oxides and oxynitrides, this method's mean error, and its root-mean-square error in a change, were: density 1% low and 5% (45 cases); Young's modulus 18% low and 21% (29 cases); index 1% high and 3% (34 cases); dielectric constant κ 3% low and 37% (76 cases); Tauc gap 13% low and 23% (31 cases, and 1 with no value). Over amorphous materials of all sorts, they were 1% high and 2% for 50 bond lengths, and 1% high and 13% for 53 coordination numbers. No formation energy or thermal conductivity was compared.", "properties": {"density": {"bar": "met", "least_change_taken_as_resolved": "12%"}, "Young's modulus": {"bar": "missed, with an error in a change of 21% (23% among films), against a bar of 11% and 64% for predicting no change", "least_change_taken_as_resolved": "26%"}, "refractive index": {"bar": "missed, with an error in a change of 4.1% among films, against a bar of 3.5% and 19% for predicting no change", "least_change_taken_as_resolved": "7%"}, "dielectric constant κ": {"bar": "missed, with an error in a change of 37% (45% among films), against a bar of 15% and 90% for predicting no change", "least_change_taken_as_resolved": "57%"}, "Tauc gap": {"bar": "missed, with an error in a change of 23%, against a bar of 9% and 39% for predicting no change", "least_change_taken_as_resolved": "26%"}, "mean bond length": {"bar": "missed, with an error in a change of 2.7% among films, against a bar of 2% and 22% for predicting no change", "least_change_taken_as_resolved": "4%"}, "mean coordination number": {"bar": "missed, with an error in a change of 13% (15% among films), against a bar of 10% and 69% for predicting no change", "least_change_taken_as_resolved": "17%"}}}, "known_limit": "In the comparison with measurements, five of nine films with much La or Zr had a calculated κ of 1.6 to 1.8 times the measured one, though two of LaLuO₃ had a third too little. So a rise in κ that comes from adding either may not be real.", "density_g_per_cm3": {"mean": 7.731, "standard_error": 0.068, "cells": 6}, "youngs_modulus_gpa": {"mean": 109.445, "standard_error": 3.361, "cells": 6}, "refractive_index": {"mean": 2.064, "standard_error": 0.012, "cells": 4}, "static_dielectric_constant": {"mean": 21.654, "standard_error": 1.04, "cells": 4}, "tauc_gap_ev": {"mean": 5.408, "standard_error": 0.06, "cells": 4}, "mean_coordination": {"mean": 6.593, "standard_error": 0.036, "cells": 6}, "mean_bond_length_angstrom": {"mean": 2.308, "standard_error": 0.004, "cells": 6}, "formation_energy_ev_per_atom": {"mean": -3.77, "standard_error": 0.006, "cells": 6}, "reuss_lower_bound_on_youngs_modulus_gpa": 98.654, "neighbours": {"Hf": {"O": {"number": 6.037, "median_distance_angstrom": 2.085}}, "La": {"O": {"number": 7.148, "median_distance_angstrom": 2.497}}, "O": {"Hf": {"number": 1.725, "median_distance_angstrom": 2.085}, "La": {"number": 2.042, "median_distance_angstrom": 2.497}}}, "spectrum": {"note": "Near and below the gap it includes the defect states that so fast a quench leaves.", "photon_energy_ev": [4.4, 4.9, 5.4, 5.9, 6.4, 6.9, 7.4, 7.9, 8.4], "epsilon_2": [0.0, 0.001, 0.042, 0.383, 1.467, 3.19, 4.482, 4.804, 4.879]}, "notes_on_the_results": {"remarks": ["2 of the 6 melts showed Bragg peaks at first, and ended amorphous only when cooled again, faster.", "HSE06's highest filled and lowest empty levels at Γ, which may be a defect's, lie 5.32, 5.21, 5.03, 4.93 eV apart in the cells. It puts the six levels on each side of the gap 1.13 eV further apart, on average, than r²SCAN does.", "Tauc's line is fitted to the cells' mean r²SCAN spectrum of independent electrons, raised by that much, where α is 30,000 to 200,000 cm⁻¹. α first reaches 10,000 cm⁻¹ at 5.55 eV and 100,000 cm⁻¹ at 6.20 eV.", "The cells' own indices are 2.031, 2.081, 2.061, 2.083, and those cells' mean density is 7.707 g/cm³."]}, "run_times": ["melt and quench on the learned potential PET-MAD-S 1.6, 6 runs (99 atoms): 11,687 to 22,250 s each on 4 vCPUs (AMD EPYC).", "r²SCAN+rVV10 relaxation in VASP, 6 runs (99 atoms): 528 to 6,086 s each on 16 vCPUs (AMD EPYC, Intel Xeon).", "r²SCAN response to a field in VASP, 4 runs (99 atoms): 1,940 to 4,527 s each on 16 vCPUs (AMD EPYC, Intel Xeon).", "r²SCAN+rVV10 force constants in VASP, 4 runs (99 atoms): 1,030 to 1,768 s each on 16 vCPUs (AMD EPYC, Intel Xeon).", "r²SCAN+rVV10 elastic constants in VASP, 6 runs (99 atoms): 1,671 to 4,473 s each on 16 vCPUs (AMD EPYC, Intel Xeon).", "HSE06 levels in VASP, 4 runs (99 atoms): 299 to 805 s each on 16 vCPUs (AMD EPYC, Intel Xeon).", "r²SCAN optical spectrum in VASP, 4 runs (99 atoms): 818 to 1,587 s each on 16 vCPUs (AMD EPYC, Intel Xeon)."]}